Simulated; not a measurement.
{"material": "amorphous Zn₀.₈Y₀.₂O₁.₁ on GaN", "family": "amorphous insulators on GaN and silicon carbide", "design": {"channel": "GaN", "host": "Zn", "guest": "Y", "share": 0.2, "nitrogen": 0}, "what": "one periodic stack of amorphous Zn₀.₈Y₀.₂O₁.₁ and GaN(0001), with two interfaces", "formula": "Ga120Y12Zn48H18N120O75", "method": "Quenched from the melt with the learned potential PET-MAD, and partly relaxed in r²SCAN with the channel's inner planes held. The barriers use this stack's line-up, HSE06 edges for the channel, and dielectric-dependent PBE0 edges for the vibrating glass. The channel is two mirrored halves, whose backs are capped with hydrogen and face each other across a gap.", "check_against_measurements": {"summary": "Barriers for holes were compared with 18 photoemission values from three groups, mostly of simple oxides on GaN. A change of insulator within one group's values was 0.63 eV off, against 1.03 eV for predicting no change, but among the metal oxides alone it was hardly better than predicting no change. Barriers for electrons failed the same check (1.6 eV off, no better than no change), and oxynitrides, the interface's own dipole and the other properties are unchecked.", "properties": {"barrier for holes": {"bar": "missed, with an error in a change of 0.63 eV, where 0.5 was allowed and predicting no change gives 1.03", "least_change_taken_as_resolved": "0.65 eV"}}, "failed": {"barrier for electrons": "an error in a change of 1.63 eV, against a bar of 0.50 and 1.60 for predicting no change"}}, "known_limit": "Against 12 measured cases on GaN and SiC, ten of this method's conduction edges were within about 0.8 eV, as often high as low. MgO's was about 3 eV too low, and that of an oxide of Al and Ti 1.5 eV too high. So a change in the barrier for electrons between insulators was no better than predicting none.", "caveats": ["By our own rule, a cell is partly crystallised if its cations' strongest Bragg peak is over half a perfect crystal's. Glassy ones have 0.15 to 0.4 of it, and some lie between.", "The hybrid's gaps of these glasses can miss those of real films by about 2 eV either way. Silica's is 9.9 eV against a measured 8.9 (Afanas'ev and Stesmans, 2000), and MgO's barriers on GaN are 2.3 eV for holes and 0.1 for electrons, against a measured 1.2 and 2.8 (Supardan and colleagues, 2019)."], "against_photoemission": "This very pair wasn't compared. In the check's ZnO on GaN, the barrier for holes is 0.71 eV below one group's measured value. This design may miss by another amount.", "quench_ps": 13.8, "partly_crystallised": false, "strongest_bragg_peak_of_the_cations": 0.25, "barriers_ev": {"electrons": -0.152, "holes": 0.635}, "r2scan_gap_at_one_k_point_ev": 1.867, "largest_force_left_ev_angstrom": 0.047, "structure_from_learned_potential": {"lattice_angstrom": [[9.567, 5.524, 0.0], [-9.567, 5.524, 0.0], [0.0, 0.0, 49.036]], "sites_fractional": [["Ga", 0.0041, 0.5035, 0.5698], ["Ga", 0.1696, 0.8402, 0.5719], ["Ga", 0.0014, 0.0035, 0.5729], ["Ga", 0.1679, 0.3381, 0.5712], ["Ga", 0.3326, 0.6704, 0.5711], ["Ga", 0.3337, 0.1729, 0.5718], ["Ga", 0.5031, 0.5069, 0.5716], ["Ga", 0.6684, 0.8367, 0.5717], ["Ga", 0.5035, 0.0057, 0.5731], ["Ga", 0.6659, 0.3318, 0.5713], ["Ga", 0.8365, 0.6724, 0.572], ["Ga", 0.8327, 0.1683, 0.5727], ["N", 0.1682, 0.6722, 0.5583], ["N", 0.3377, 0.0076, 0.5593], ["N", 0.1673, 0.1704, 0.559], ["N", 0.3354, 0.5046, 0.5588], ["N", 0.5011, 0.8372, 0.5595], ["N", 0.5013, 0.3382, 0.5592], ["N", 0.6695, 0.6712, 0.5588], ["N", 0.8343, 0.0025, 0.5592], ["N", 0.6679, 0.168, 0.5587], ["N", 0.834, 0.5022, 0.5591], ["N", 0.002, 0.8379, 0.5591], ["N", 0.9997, 0.3342, 0.5586], ["Ga", 0.1671, 0.6677, 0.5187], ["Ga", 0.3344, 0.0011, 0.5195], ["Ga", 0.1665, 0.1667, 0.5193], ["Ga", 0.3336, 0.5005, 0.519], ["Ga", 0.5004, 0.8343, 0.5194], ["Ga", 0.5, 0.3338, 0.5192], ["Ga", 0.6672, 0.6674, 0.5191], ["Ga", 0.8337, 0.0004, 0.5195], ["Ga", 0.6668, 0.1664, 0.5192], ["Ga", 0.8331, 0.5003, 0.5192], ["Ga", 0.0003, 0.8341, 0.5194], ["Ga", 0.9995, 0.3327, 0.519], ["N", 0.0, 0.5, 0.5062], ["N", 0.1667, 0.8333, 0.5062], ["N", 0.0, 0.0, 0.5062], ["N", 0.1667, 0.3333, 0.5062], ["N", 0.3333, 0.6667, 0.5062], ["N", 0.3333, 0.1667, 0.5062], ["N", 0.5, 0.5, 0.5062], ["N", 0.6667, 0.8333, 0.5062], ["N", 0.5, 0.0, 0.5062], ["N", 0.6667, 0.3333, 0.5062], ["N", 0.8333, 0.6667, 0.5062], ["N", 0.8333, 0.1667, 0.5062], ["Ga", 0.0, 0.5, 0.4663], ["Ga", 0.1667, 0.8333, 0.4663], ["Ga", 0.0, 0.0, 0.4663], ["Ga", 0.1667, 0.3333, 0.4663], ["Ga", 0.3333, 0.6667, 0.4663], ["Ga", 0.3333, 0.1667, 0.4663], ["Ga", 0.5, 0.5, 0.4663], ["Ga", 0.6667, 0.8333, 0.4663], ["Ga", 0.5, 0.0, 0.4663], ["Ga", 0.6667, 0.3333, 0.4663], ["Ga", 0.8333, 0.6667, 0.4663], ["Ga", 0.8333, 0.1667, 0.4663], ["N", 0.1667, 0.6667, 0.4532], ["N", 0.3333, 1.0, 0.4532], ["N", 0.1667, 0.1667, 0.4532], ["N", 0.3333, 0.5, 0.4532], ["N", 0.5, 0.8333, 0.4532], ["N", 0.5, 0.3333, 0.4532], ["N", 0.6667, 0.6667, 0.4532], ["N", 0.8333, 1.0, 0.4532], ["N", 0.6667, 0.1667, 0.4532], ["N", 0.8333, 0.5, 0.4532], ["N", 0.0, 0.8333, 0.4532], ["N", 1.0, 0.3333, 0.4532], ["Ga", 0.1667, 0.6667, 0.4133], ["Ga", 0.3333, 1.0, 0.4133], ["Ga", 0.1667, 0.1667, 0.4133], ["Ga", 0.3333, 0.5, 0.4133], ["Ga", 0.5, 0.8333, 0.4133], ["Ga", 0.5, 0.3333, 0.4133], ["Ga", 0.6667, 0.6667, 0.4133], ["Ga", 0.8333, 1.0, 0.4133], ["Ga", 0.6667, 0.1667, 0.4133], ["Ga", 0.8333, 0.5, 0.4133], ["Ga", 0.0, 0.8333, 0.4133], ["Ga", 1.0, 0.3333, 0.4133], ["N", 0.0, 0.5, 0.4002], ["N", 0.1667, 0.8333, 0.4002], ["N", 0.0, 0.0, 0.4002], ["N", 0.1667, 0.3333, 0.4002], ["N", 0.3333, 0.6667, 0.4002], ["N", 0.3333, 0.1667, 0.4002], ["N", 0.5, 0.5, 0.4002], ["N", 0.6667, 0.8333, 0.4002], ["N", 0.5, 0.0, 0.4002], ["N", 0.6667, 0.3333, 0.4002], ["N", 0.8333, 0.6667, 0.4002], ["N", 0.8333, 0.1667, 0.4002], ["Ga", 0.0, 0.5, 0.3603], ["Ga", 0.1667, 0.8333, 0.3603], ["Ga", 0.0, 0.0, 0.3603], ["Ga", 0.1667, 0.3333, 0.3603], ["Ga", 0.3333, 0.6667, 0.3603], ["Ga", 0.3333, 0.1667, 0.3603], ["Ga", 0.5, 0.5, 0.3603], ["Ga", 0.6667, 0.8333, 0.3603], ["Ga", 0.5, 0.0, 0.3603], ["Ga", 0.6667, 0.3333, 0.3603], ["Ga", 0.8333, 0.6667, 0.3603], ["Ga", 0.8333, 0.1667, 0.3603], ["N", 0.1667, 0.6667, 0.3473], ["N", 0.3333, 1.0, 0.3473], ["N", 0.1667, 0.1667, 0.3473], ["N", 0.3333, 0.5, 0.3473], ["N", 0.5, 0.8333, 0.3473], ["N", 0.5, 0.3333, 0.3473], ["N", 0.6667, 0.6667, 0.3473], ["N", 0.8333, 1.0, 0.3473], ["N", 0.6667, 0.1667, 0.3473], ["N", 0.8333, 0.5, 0.3473], ["N", 0.0, 0.8333, 0.3473], ["N", 1.0, 0.3333, 0.3473], ["H", 0.3333, 1.0, 0.3265], ["H", 0.1667, 0.1667, 0.3265], ["H", 0.3333, 0.5, 0.3265], ["H", 0.5, 0.8333, 0.3265], ["H", 0.6667, 0.6667, 0.3265], ["H", 0.6667, 0.1667, 0.3265], ["H", 0.8333, 0.5, 0.3265], ["H", 0.0, 0.8333, 0.3265], ["H", 1.0, 0.3333, 0.3265], ["Ga", 0.9979, 0.5032, 0.9997], ["Ga", 0.1684, 0.8354, 0.9995], ["Ga", 0.0018, 0.0011, 0.9978], ["Ga", 0.1665, 0.3366, 0.0003], ["Ga", 0.3325, 0.6675, 0.0012], ["Ga", 0.3324, 0.1679, 0.0002], ["Ga", 0.4957, 0.5013, 0.0002], ["Ga", 0.6679, 0.833, 0.0001], ["Ga", 0.4987, 0.9974, 0.9985], ["Ga", 0.6636, 0.3347, 0.9997], ["Ga", 0.8321, 0.6665, 0.9971], ["Ga", 0.8327, 0.1673, 0.0066], ["N", 0.1655, 0.6683, 0.0134], ["N", 0.3347, 0.0017, 0.0127], ["N", 0.1648, 0.1674, 0.0129], ["N", 0.3312, 0.5013, 0.0141], ["N", 0.5013, 0.8344, 0.0133], ["N", 0.4975, 0.3345, 0.0133], ["N", 0.6676, 0.6656, 0.0126], ["N", 0.8363, 0.0015, 0.0129], ["N", 0.6643, 0.1661, 0.0126], ["N", 0.8306, 0.5017, 0.0127], ["N", 0.9981, 0.8327, 0.0116], ["N", 0.9984, 0.3361, 0.0133], ["Ga", 0.1667, 0.6673, 0.0529], ["Ga", 0.3334, 0.0001, 0.0526], ["Ga", 0.1664, 0.1663, 0.0525], ["Ga", 0.3337, 0.5004, 0.0533], ["Ga", 0.5002, 0.8336, 0.0528], ["Ga", 0.4994, 0.3336, 0.0528], ["Ga", 0.6673, 0.6659, 0.0524], ["Ga", 0.8342, 0.9984, 0.0534], ["Ga", 0.6643, 0.1665, 0.0533], ["Ga", 0.833, 0.501, 0.0524], ["Ga", 0.9994, 0.8326, 0.0519], ["Ga", 0.0017, 0.3356, 0.0536], ["N", 0.0, 0.5, 0.066], ["N", 0.1667, 0.8333, 0.066], ["N", 0.0, 0.0, 0.066], ["N", 0.1667, 0.3333, 0.066], ["N", 0.3333, 0.6667, 0.066], ["N", 0.3333, 0.1667, 0.066], ["N", 0.5, 0.5, 0.066], ["N", 0.6667, 0.8333, 0.066], ["N", 0.5, 0.0, 0.066], ["N", 0.6667, 0.3333, 0.066], ["N", 0.8333, 0.6667, 0.066], ["N", 0.8333, 0.1667, 0.066], ["Ga", 0.0, 0.5, 0.1059], ["Ga", 0.1667, 0.8333, 0.1059], ["Ga", 0.0, 0.0, 0.1059], ["Ga", 0.1667, 0.3333, 0.1059], ["Ga", 0.3333, 0.6667, 0.1059], ["Ga", 0.3333, 0.1667, 0.1059], ["Ga", 0.5, 0.5, 0.1059], ["Ga", 0.6667, 0.8333, 0.1059], ["Ga", 0.5, 0.0, 0.1059], ["Ga", 0.6667, 0.3333, 0.1059], ["Ga", 0.8333, 0.6667, 0.1059], ["Ga", 0.8333, 0.1667, 0.1059], ["N", 0.1667, 0.6667, 0.119], ["N", 0.3333, 1.0, 0.119], ["N", 0.1667, 0.1667, 0.119], ["N", 0.3333, 0.5, 0.119], ["N", 0.5, 0.8333, 0.119], ["N", 0.5, 0.3333, 0.119], ["N", 0.6667, 0.6667, 0.119], ["N", 0.8333, 1.0, 0.119], ["N", 0.6667, 0.1667, 0.119], ["N", 0.8333, 0.5, 0.119], ["N", 0.0, 0.8333, 0.119], ["N", 1.0, 0.3333, 0.119], ["Ga", 0.1667, 0.6667, 0.1589], ["Ga", 0.3333, 1.0, 0.1589], ["Ga", 0.1667, 0.1667, 0.1589], ["Ga", 0.3333, 0.5, 0.1589], ["Ga", 0.5, 0.8333, 0.1589], ["Ga", 0.5, 0.3333, 0.1589], ["Ga", 0.6667, 0.6667, 0.1589], ["Ga", 0.8333, 1.0, 0.1589], ["Ga", 0.6667, 0.1667, 0.1589], ["Ga", 0.8333, 0.5, 0.1589], ["Ga", 0.0, 0.8333, 0.1589], ["Ga", 1.0, 0.3333, 0.1589], ["N", 0.0, 0.5, 0.1719], ["N", 0.1667, 0.8333, 0.1719], ["N", 0.0, 0.0, 0.1719], ["N", 0.1667, 0.3333, 0.1719], ["N", 0.3333, 0.6667, 0.1719], ["N", 0.3333, 0.1667, 0.1719], ["N", 0.5, 0.5, 0.1719], ["N", 0.6667, 0.8333, 0.1719], ["N", 0.5, 0.0, 0.1719], ["N", 0.6667, 0.3333, 0.1719], ["N", 0.8333, 0.6667, 0.1719], ["N", 0.8333, 0.1667, 0.1719], ["Ga", 0.0, 0.5, 0.2119], ["Ga", 0.1667, 0.8333, 0.2119], ["Ga", 0.0, 0.0, 0.2119], ["Ga", 0.1667, 0.3333, 0.2119], ["Ga", 0.3333, 0.6667, 0.2119], ["Ga", 0.3333, 0.1667, 0.2119], ["Ga", 0.5, 0.5, 0.2119], ["Ga", 0.6667, 0.8333, 0.2119], ["Ga", 0.5, 0.0, 0.2119], ["Ga", 0.6667, 0.3333, 0.2119], ["Ga", 0.8333, 0.6667, 0.2119], ["Ga", 0.8333, 0.1667, 0.2119], ["N", 0.1667, 0.6667, 0.2249], ["N", 0.3333, 1.0, 0.2249], ["N", 0.1667, 0.1667, 0.2249], ["N", 0.3333, 0.5, 0.2249], ["N", 0.5, 0.8333, 0.2249], ["N", 0.5, 0.3333, 0.2249], ["N", 0.6667, 0.6667, 0.2249], ["N", 0.8333, 1.0, 0.2249], ["N", 0.6667, 0.1667, 0.2249], ["N", 0.8333, 0.5, 0.2249], ["N", 0.0, 0.8333, 0.2249], ["N", 1.0, 0.3333, 0.2249], ["H", 0.3333, 1.0, 0.2457], ["H", 0.1667, 0.1667, 0.2457], ["H", 0.3333, 0.5, 0.2457], ["H", 0.5, 0.8333, 0.2457], ["H", 0.6667, 0.6667, 0.2457], ["H", 0.6667, 0.1667, 0.2457], ["H", 0.8333, 0.5, 0.2457], ["H", 0.0, 0.8333, 0.2457], ["H", 1.0, 0.3333, 0.2457], ["O", 0.3243, 0.6698, 0.6094], ["O", 0.4069, 0.0973, 0.9085], ["Zn", 0.0121, 0.8425, 0.9432], ["Zn", 0.4968, 0.3434, 0.9476], ["Zn", 0.203, 0.7977, 0.8921], ["Zn", 0.4921, 0.8247, 0.6248], ["Zn", 0.6791, 0.6767, 0.6281], ["O", 0.8326, 0.1674, 0.6102], ["Zn", 0.4656, 0.2425, 0.6813], ["O", 0.3672, 0.8135, 0.8711], ["Zn", 0.4291, 0.2494, 0.738], ["Zn", 0.1663, 0.1831, 0.948], ["Zn", 0.0807, 0.1805, 0.8328], ["O", 0.3829, 0.5624, 0.6635], ["O", 0.2886, 0.7944, 0.7055], ["O", 0.3352, 0.1411, 0.8126], ["O", 0.5702, 0.4388, 0.9129], ["O", 0.8987, 0.3428, 0.659], ["O", 0.9576, 0.9623, 0.7662], ["Zn", 0.8383, 0.0032, 0.626], ["Y", 0.2251, 0.6021, 0.8557], ["O", 0.0189, 0.0054, 0.9603], ["Zn", 0.0807, 0.1378, 0.7498], ["O", 0.123, 0.2419, 0.6602], ["Zn", 0.9596, 0.2265, 0.6787], ["O", 0.645, 0.2321, 0.6898], ["O", 0.1784, 0.8417, 0.9612], ["Zn", 0.5059, 0.9146, 0.8429], ["O", 0.8137, 0.4012, 0.9091], ["O", 0.505, 0.5166, 0.6098], ["Zn", 0.5035, 0.2692, 0.8328], ["O", 0.3269, 0.6673, 0.9635], ["Zn", 0.749, 0.3722, 0.7167], ["Zn", 0.8212, 0.4775, 0.9452], ["O", 0.244, 0.2831, 0.9127], ["O", 0.6763, 0.8342, 0.9634], ["O", 0.0282, 0.0582, 0.862], ["O", 0.7663, 0.7366, 0.6636], ["O", 0.3345, 0.1719, 0.9621], ["O", 0.2504, 0.8149, 0.78], ["O", 0.4002, 0.3495, 0.7029], ["O", 0.5063, 0.0061, 0.611], ["O", 0.9957, 0.2402, 0.7695], ["O", 0.282, 0.2784, 0.756], ["Zn", 0.3345, 0.9939, 0.7962], ["Zn", 0.3525, 0.015, 0.944], ["O", 0.0036, 0.0173, 0.6102], ["Zn", 0.8346, 0.4956, 0.6168], ["Y", 0.0697, 0.6035, 0.7042], ["O", 0.8311, 0.6697, 0.9575], ["O", 0.4934, 0.9831, 0.9611], ["Y", 0.3375, 0.4938, 0.7391], ["Zn", 0.2634, 0.3872, 0.682], ["Zn", 0.3336, 0.5096, 0.6269], ["Zn", 0.581, 0.0776, 0.7685], ["Zn", 0.6415, 0.5817, 0.7861], ["O", 0.5261, 0.6403, 0.7687], ["Y", 0.051, 0.6186, 0.7757], ["Zn", 0.1609, 0.6668, 0.9476], ["O", 0.3342, 0.1871, 0.6106], ["Zn", 0.766, 0.4028, 0.6656], ["O", 0.2263, 0.5636, 0.7668], ["Y", 0.4261, 0.7633, 0.7854], ["O", 0.4986, 0.6663, 0.714], ["Zn", 0.3287, 0.2873, 0.7942], ["O", 0.6504, 0.944, 0.764], ["O", 0.068, 0.9126, 0.6811], ["Zn", 0.3374, 0.0158, 0.6245], ["Zn", 0.9911, 0.3143, 0.7339], ["Zn", 0.2381, 0.9002, 0.6786], ["Zn", 0.5151, 0.7498, 0.8846], ["O", 0.7024, 0.2593, 0.7828], ["O", 0.9937, 0.5168, 0.9628], ["Y", 0.8973, 0.9422, 0.6913], ["O", 0.0086, 0.5077, 0.6081], ["O", 0.7818, 0.773, 0.7218], ["Zn", 0.7395, 0.4245, 0.7661], ["Zn", 0.8374, 0.985, 0.8555], ["O", 0.8295, 0.6607, 0.6098], ["Y", 0.3004, 0.5014, 0.934], ["O", 0.8755, 0.1108, 0.8208], ["O", 0.38, 0.6648, 0.823], ["O", 0.8287, 0.6178, 0.7778], ["O", 0.2187, 0.3482, 0.8178], ["O", 0.5094, 0.8797, 0.6616], ["Zn", 0.6413, 0.7951, 0.7412], ["Zn", 0.1617, 0.6814, 0.6257], ["Zn", 0.5129, 0.8301, 0.9484], ["O", 0.17, 0.3519, 0.6091], ["Zn", 0.9772, 0.528, 0.8946], ["Zn", 0.4151, 0.5106, 0.8323], ["O", 0.4098, 0.2654, 0.8667], ["Zn", 0.8456, 0.0404, 0.7815], ["O", 0.6666, 0.8346, 0.6101], ["O", 0.3833, 0.5417, 0.8708], ["O", 0.6489, 0.8898, 0.8605], ["O", 0.0098, 0.4695, 0.8113], ["O", 0.6636, 0.3293, 0.6094], ["O", 0.6619, 0.2655, 0.8488], ["Zn", 0.5094, 0.3504, 0.6243], ["Y", 0.8107, 0.2736, 0.8196], ["Zn", 0.9168, 0.7866, 0.7501], ["O", 0.5115, 0.696, 0.9207], ["O", 0.8433, 0.5553, 0.6925], ["O", 0.5988, 0.4191, 0.6591], ["O", 0.1877, 0.8507, 0.6089], ["O", 0.6552, 0.3371, 0.9628], ["O", 0.3937, 0.0682, 0.6618], ["Y", 0.6318, 0.5739, 0.6957], ["O", 0.8092, 0.0415, 0.6634], ["Y", 0.6375, 0.0944, 0.6537], ["O", 0.0637, 0.746, 0.7379], ["Zn", 0.9953, 0.3345, 0.6258], ["Zn", 0.9419, 0.7291, 0.6638], ["Y", 0.5976, 0.2751, 0.8927], ["Zn", 0.268, 0.8845, 0.7392], ["Zn", 0.6493, 0.6643, 0.945], ["O", 0.9716, 0.1459, 0.7146], ["Zn", 0.4145, 0.729, 0.6863], ["O", 0.502, 0.9757, 0.8072], ["O", 0.099, 0.6924, 0.6613], ["Zn", 0.1187, 0.4001, 0.792], ["O", 0.4152, 0.0719, 0.75], ["O", 0.1773, 0.5977, 0.911], ["Zn", 0.1594, 0.1753, 0.6273], ["O", 0.4814, 0.5031, 0.9625], ["O", 0.1613, 0.4519, 0.7101], ["O", 0.9197, 0.4437, 0.739], ["Y", 0.2219, 0.1026, 0.8891], ["O", 0.6182, 0.4158, 0.7363], ["O", 0.1638, 0.3425, 0.9635], ["O", 0.5157, 0.4407, 0.8114], ["O", 0.115, 0.89, 0.9084], ["Zn", 0.4224, 0.4146, 0.8897], ["O", 0.0661, 0.6493, 0.8659]]}, "structure_after_r2scan": {"lattice_angstrom": [[9.567, 5.524, 0.0], [-9.567, 5.524, 0.0], [0.0, 0.0, 49.036]], "sites_fractional": [["Ga", 0.0024, 0.5008, 0.57], ["Ga", 0.169, 0.8375, 0.5722], ["Ga", 0.0007, 0.0008, 0.5728], ["Ga", 0.1666, 0.3348, 0.5721], ["Ga", 0.331, 0.6662, 0.5712], ["Ga", 0.334, 0.1703, 0.5721], ["Ga", 0.5033, 0.5043, 0.5719], ["Ga", 0.6685, 0.8343, 0.5717], ["Ga", 0.5032, 0.0026, 0.5735], ["Ga", 0.6662, 0.3301, 0.571], ["Ga", 0.8362, 0.6706, 0.5716], ["Ga", 0.8323, 0.1665, 0.5733], ["N", 0.1673, 0.6694, 0.5585], ["N", 0.3375, 0.005, 0.5596], ["N", 0.1676, 0.1686, 0.5593], ["N", 0.3345, 0.5009, 0.5591], ["N", 0.5, 0.8339, 0.5597], ["N", 0.5009, 0.3359, 0.5592], ["N", 0.6687, 0.6689, 0.5587], ["N", 0.834, 0.0012, 0.5593], ["N", 0.6674, 0.1652, 0.5589], ["N", 0.8338, 0.5005, 0.5588], ["N", 0.0025, 0.8362, 0.559], ["N", 0.9996, 0.3322, 0.559], ["Ga", 0.1669, 0.6675, 0.5189], ["Ga", 0.3344, 0.0009, 0.5196], ["Ga", 0.1667, 0.1667, 0.5195], ["Ga", 0.3334, 0.4999, 0.5192], ["Ga", 0.5003, 0.834, 0.5195], ["Ga", 0.4999, 0.3335, 0.5193], ["Ga", 0.667, 0.6671, 0.5191], ["Ga", 0.8337, 0.0005, 0.5196], ["Ga", 0.6668, 0.1659, 0.5193], ["Ga", 0.8332, 0.5002, 0.519], ["Ga", 0.0005, 0.834, 0.5194], ["Ga", 0.9996, 0.3324, 0.5192], ["N", 0.0, 0.5, 0.5062], ["N", 0.1667, 0.8333, 0.5062], ["N", 0.0, 0.0, 0.5062], ["N", 0.1667, 0.3333, 0.5062], ["N", 0.3333, 0.6667, 0.5062], ["N", 0.3333, 0.1667, 0.5062], ["N", 0.5, 0.5, 0.5062], ["N", 0.6667, 0.8333, 0.5062], ["N", 0.5, 0.0, 0.5062], ["N", 0.6667, 0.3333, 0.5062], ["N", 0.8333, 0.6667, 0.5062], ["N", 0.8333, 0.1667, 0.5062], ["Ga", 0.0, 0.5, 0.4663], ["Ga", 0.1667, 0.8333, 0.4663], ["Ga", 0.0, 0.0, 0.4663], ["Ga", 0.1667, 0.3333, 0.4663], ["Ga", 0.3333, 0.6667, 0.4663], ["Ga", 0.3333, 0.1667, 0.4663], ["Ga", 0.5, 0.5, 0.4663], ["Ga", 0.6667, 0.8333, 0.4663], ["Ga", 0.5, 0.0, 0.4663], ["Ga", 0.6667, 0.3333, 0.4663], ["Ga", 0.8333, 0.6667, 0.4663], ["Ga", 0.8333, 0.1667, 0.4663], ["N", 0.1667, 0.6667, 0.4532], ["N", 0.3333, 1.0, 0.4532], ["N", 0.1667, 0.1667, 0.4532], ["N", 0.3333, 0.5, 0.4532], ["N", 0.5, 0.8333, 0.4532], ["N", 0.5, 0.3333, 0.4532], ["N", 0.6667, 0.6667, 0.4532], ["N", 0.8333, 1.0, 0.4532], ["N", 0.6667, 0.1667, 0.4532], ["N", 0.8333, 0.5, 0.4532], ["N", 0.0, 0.8333, 0.4532], ["N", 1.0, 0.3333, 0.4532], ["Ga", 0.1667, 0.6667, 0.4133], ["Ga", 0.3333, 1.0, 0.4133], ["Ga", 0.1667, 0.1667, 0.4133], ["Ga", 0.3333, 0.5, 0.4133], ["Ga", 0.5, 0.8333, 0.4133], ["Ga", 0.5, 0.3333, 0.4133], ["Ga", 0.6667, 0.6667, 0.4133], ["Ga", 0.8333, 1.0, 0.4133], ["Ga", 0.6667, 0.1667, 0.4133], ["Ga", 0.8333, 0.5, 0.4133], ["Ga", 0.0, 0.8333, 0.4133], ["Ga", 1.0, 0.3333, 0.4133], ["N", 0.0, 0.5, 0.4002], ["N", 0.1667, 0.8333, 0.4002], ["N", 0.0, 0.0, 0.4002], ["N", 0.1667, 0.3333, 0.4002], ["N", 0.3333, 0.6667, 0.4002], ["N", 0.3333, 0.1667, 0.4002], ["N", 0.5, 0.5, 0.4002], ["N", 0.6667, 0.8333, 0.4002], ["N", 0.5, 0.0, 0.4002], ["N", 0.6667, 0.3333, 0.4002], ["N", 0.8333, 0.6667, 0.4002], ["N", 0.8333, 0.1667, 0.4002], ["Ga", 0.0, 0.5, 0.3603], ["Ga", 0.1667, 0.8333, 0.3603], ["Ga", 0.0, 0.0, 0.3603], ["Ga", 0.1667, 0.3333, 0.3603], ["Ga", 0.3333, 0.6667, 0.3603], ["Ga", 0.3333, 0.1667, 0.3603], ["Ga", 0.5, 0.5, 0.3603], ["Ga", 0.6667, 0.8333, 0.3603], ["Ga", 0.5, 0.0, 0.3603], ["Ga", 0.6667, 0.3333, 0.3603], ["Ga", 0.8333, 0.6667, 0.3603], ["Ga", 0.8333, 0.1667, 0.3603], ["N", 0.1667, 0.6667, 0.3473], ["N", 0.3333, 1.0, 0.3473], ["N", 0.1667, 0.1667, 0.3473], ["N", 0.3333, 0.5, 0.3473], ["N", 0.5, 0.8333, 0.3473], ["N", 0.5, 0.3333, 0.3473], ["N", 0.6667, 0.6667, 0.3473], ["N", 0.8333, 1.0, 0.3473], ["N", 0.6667, 0.1667, 0.3473], ["N", 0.8333, 0.5, 0.3473], ["N", 0.0, 0.8333, 0.3473], ["N", 1.0, 0.3333, 0.3473], ["H", 0.3333, 1.0, 0.3265], ["H", 0.1667, 0.1667, 0.3265], ["H", 0.3333, 0.5, 0.3265], ["H", 0.5, 0.8333, 0.3265], ["H", 0.6667, 0.6667, 0.3265], ["H", 0.6667, 0.1667, 0.3265], ["H", 0.8333, 0.5, 0.3265], ["H", 0.0, 0.8333, 0.3265], ["H", 1.0, 0.3333, 0.3265], ["Ga", 0.9969, 0.5009, 0.0002], ["Ga", 0.1682, 0.8331, 0.9998], ["Ga", 0.0017, 0.9976, 0.9977], ["Ga", 0.1663, 0.3335, 0.0003], ["Ga", 0.3323, 0.6643, 0.0013], ["Ga", 0.3326, 0.1653, 0.0004], ["Ga", 0.4954, 0.4984, 0.0001], ["Ga", 0.6674, 0.8305, 1.0], ["Ga", 0.4986, 0.9942, 0.9987], ["Ga", 0.663, 0.3324, 0.0002], ["Ga", 0.8314, 0.6638, 0.9971], ["Ga", 0.8328, 0.1656, 0.0063], ["N", 0.1656, 0.6661, 0.0135], ["N", 0.3349, 0.9993, 0.0129], ["N", 0.1643, 0.1642, 0.0129], ["N", 0.331, 0.4982, 0.0141], ["N", 0.5012, 0.8315, 0.0135], ["N", 0.4969, 0.3323, 0.0135], ["N", 0.6672, 0.6633, 0.0126], ["N", 0.8363, 0.9995, 0.0126], ["N", 0.6641, 0.1637, 0.0128], ["N", 0.83, 0.4997, 0.013], ["N", 0.9977, 0.8299, 0.0118], ["N", 0.9988, 0.3342, 0.0134], ["Ga", 0.1668, 0.6671, 0.0529], ["Ga", 0.3335, 0.9998, 0.0526], ["Ga", 0.1663, 0.166, 0.0525], ["Ga", 0.3336, 0.5, 0.0532], ["Ga", 0.5002, 0.8333, 0.0528], ["Ga", 0.4992, 0.3335, 0.0529], ["Ga", 0.6672, 0.6656, 0.0523], ["Ga", 0.8342, 0.9982, 0.0531], ["Ga", 0.6643, 0.1662, 0.0532], ["Ga", 0.8328, 0.501, 0.0525], ["Ga", 0.9991, 0.8322, 0.0519], ["Ga", 0.0017, 0.3354, 0.0535], ["N", 0.0, 0.5, 0.066], ["N", 0.1667, 0.8333, 0.066], ["N", 0.0, 0.0, 0.066], ["N", 0.1667, 0.3333, 0.066], ["N", 0.3333, 0.6667, 0.066], ["N", 0.3333, 0.1667, 0.066], ["N", 0.5, 0.5, 0.066], ["N", 0.6667, 0.8333, 0.066], ["N", 0.5, 0.0, 0.066], ["N", 0.6667, 0.3333, 0.066], ["N", 0.8333, 0.6667, 0.066], ["N", 0.8333, 0.1667, 0.066], ["Ga", 0.0, 0.5, 0.1059], ["Ga", 0.1667, 0.8333, 0.1059], ["Ga", 0.0, 0.0, 0.1059], ["Ga", 0.1667, 0.3333, 0.1059], ["Ga", 0.3333, 0.6667, 0.1059], ["Ga", 0.3333, 0.1667, 0.1059], ["Ga", 0.5, 0.5, 0.1059], ["Ga", 0.6667, 0.8333, 0.1059], ["Ga", 0.5, 0.0, 0.1059], ["Ga", 0.6667, 0.3333, 0.1059], ["Ga", 0.8333, 0.6667, 0.1059], ["Ga", 0.8333, 0.1667, 0.1059], ["N", 0.1667, 0.6667, 0.119], ["N", 0.3333, 1.0, 0.119], ["N", 0.1667, 0.1667, 0.119], ["N", 0.3333, 0.5, 0.119], ["N", 0.5, 0.8333, 0.119], ["N", 0.5, 0.3333, 0.119], ["N", 0.6667, 0.6667, 0.119], ["N", 0.8333, 1.0, 0.119], ["N", 0.6667, 0.1667, 0.119], ["N", 0.8333, 0.5, 0.119], ["N", 0.0, 0.8333, 0.119], ["N", 1.0, 0.3333, 0.119], ["Ga", 0.1667, 0.6667, 0.1589], ["Ga", 0.3333, 1.0, 0.1589], ["Ga", 0.1667, 0.1667, 0.1589], ["Ga", 0.3333, 0.5, 0.1589], ["Ga", 0.5, 0.8333, 0.1589], ["Ga", 0.5, 0.3333, 0.1589], ["Ga", 0.6667, 0.6667, 0.1589], ["Ga", 0.8333, 1.0, 0.1589], ["Ga", 0.6667, 0.1667, 0.1589], ["Ga", 0.8333, 0.5, 0.1589], ["Ga", 0.0, 0.8333, 0.1589], ["Ga", 1.0, 0.3333, 0.1589], ["N", 0.0, 0.5, 0.1719], ["N", 0.1667, 0.8333, 0.1719], ["N", 0.0, 0.0, 0.1719], ["N", 0.1667, 0.3333, 0.1719], ["N", 0.3333, 0.6667, 0.1719], ["N", 0.3333, 0.1667, 0.1719], ["N", 0.5, 0.5, 0.1719], ["N", 0.6667, 0.8333, 0.1719], ["N", 0.5, 0.0, 0.1719], ["N", 0.6667, 0.3333, 0.1719], ["N", 0.8333, 0.6667, 0.1719], ["N", 0.8333, 0.1667, 0.1719], ["Ga", 0.0, 0.5, 0.2119], ["Ga", 0.1667, 0.8333, 0.2119], ["Ga", 0.0, 0.0, 0.2119], ["Ga", 0.1667, 0.3333, 0.2119], ["Ga", 0.3333, 0.6667, 0.2119], ["Ga", 0.3333, 0.1667, 0.2119], ["Ga", 0.5, 0.5, 0.2119], ["Ga", 0.6667, 0.8333, 0.2119], ["Ga", 0.5, 0.0, 0.2119], ["Ga", 0.6667, 0.3333, 0.2119], ["Ga", 0.8333, 0.6667, 0.2119], ["Ga", 0.8333, 0.1667, 0.2119], ["N", 0.1667, 0.6667, 0.2249], ["N", 0.3333, 1.0, 0.2249], ["N", 0.1667, 0.1667, 0.2249], ["N", 0.3333, 0.5, 0.2249], ["N", 0.5, 0.8333, 0.2249], ["N", 0.5, 0.3333, 0.2249], ["N", 0.6667, 0.6667, 0.2249], ["N", 0.8333, 1.0, 0.2249], ["N", 0.6667, 0.1667, 0.2249], ["N", 0.8333, 0.5, 0.2249], ["N", 0.0, 0.8333, 0.2249], ["N", 1.0, 0.3333, 0.2249], ["H", 0.3333, 1.0, 0.2457], ["H", 0.1667, 0.1667, 0.2457], ["H", 0.3333, 0.5, 0.2457], ["H", 0.5, 0.8333, 0.2457], ["H", 0.6667, 0.6667, 0.2457], ["H", 0.6667, 0.1667, 0.2457], ["H", 0.8333, 0.5, 0.2457], ["H", 0.0, 0.8333, 0.2457], ["H", 1.0, 0.3333, 0.2457], ["O", 0.3195, 0.6572, 0.6095], ["O", 0.4082, 0.086, 0.9091], ["Zn", 0.0131, 0.8329, 0.9425], ["Zn", 0.4941, 0.3352, 0.9471], ["Zn", 0.1955, 0.7659, 0.8906], ["Zn", 0.4887, 0.8121, 0.6236], ["Zn", 0.6828, 0.6759, 0.6282], ["O", 0.8332, 0.1658, 0.611], ["Zn", 0.4684, 0.2235, 0.6814], ["O", 0.3552, 0.7816, 0.8683], ["Zn", 0.4301, 0.2183, 0.739], ["Zn", 0.1643, 0.1734, 0.9477], ["Zn", 0.0766, 0.1562, 0.8333], ["O", 0.3802, 0.5346, 0.6641], ["O", 0.2873, 0.7632, 0.7054], ["O", 0.3371, 0.1128, 0.8125], ["O", 0.5651, 0.424, 0.9122], ["O", 0.9364, 0.3571, 0.6632], ["O", 0.9599, 0.933, 0.7667], ["Zn", 0.84, 0.0009, 0.626], ["Y", 0.2115, 0.5694, 0.85], ["O", 0.0184, 0.9958, 0.9602], ["Zn", 0.0816, 0.1087, 0.75], ["O", 0.1235, 0.2023, 0.6628], ["Zn", 0.9667, 0.211, 0.6791], ["O", 0.6523, 0.2117, 0.689], ["O", 0.1784, 0.8369, 0.9618], ["Zn", 0.5029, 0.8773, 0.8407], ["O", 0.8087, 0.3833, 0.9104], ["O", 0.5075, 0.5119, 0.6102], ["Zn", 0.503, 0.2416, 0.833], ["O", 0.3257, 0.6587, 0.9639], ["Zn", 0.752, 0.3486, 0.7169], ["Zn", 0.8185, 0.4705, 0.9453], ["O", 0.2402, 0.2655, 0.9125], ["O", 0.6733, 0.828, 0.9633], ["O", 0.0252, 0.0367, 0.863], ["O", 0.7653, 0.7174, 0.6641], ["O", 0.3341, 0.165, 0.9625], ["O", 0.2488, 0.7836, 0.7801], ["O", 0.4064, 0.3302, 0.7037], ["O", 0.5048, 0.9964, 0.6115], ["O", 0.9979, 0.2112, 0.7701], ["O", 0.2829, 0.2477, 0.7564], ["Zn", 0.3352, 0.9671, 0.7948], ["Zn", 0.3515, 0.0067, 0.9444], ["O", 0.0021, 0.0105, 0.6099], ["Zn", 0.8316, 0.4967, 0.6173], ["Y", 0.0703, 0.5689, 0.7026], ["O", 0.8292, 0.6642, 0.9575], ["O", 0.4921, 0.975, 0.9615], ["Y", 0.342, 0.4637, 0.7388], ["Zn", 0.2642, 0.3578, 0.6822], ["Zn", 0.3338, 0.4996, 0.6271], ["Zn", 0.5871, 0.0511, 0.7695], ["Zn", 0.6445, 0.5524, 0.7858], ["O", 0.5294, 0.6109, 0.7682], ["Y", 0.0524, 0.5892, 0.775], ["Zn", 0.1608, 0.6621, 0.9485], ["O", 0.3364, 0.1807, 0.6111], ["Zn", 0.7749, 0.3831, 0.6654], ["O", 0.2289, 0.5334, 0.7665], ["Y", 0.4291, 0.7363, 0.7836], ["O", 0.5012, 0.6411, 0.7141], ["Zn", 0.3287, 0.2603, 0.7949], ["O", 0.6546, 0.9163, 0.7643], ["O", 0.0661, 0.8877, 0.6844], ["Zn", 0.3362, 0.0082, 0.6251], ["Zn", 0.9915, 0.2858, 0.7345], ["Zn", 0.2355, 0.8755, 0.6796], ["Zn", 0.4954, 0.7223, 0.8837], ["O", 0.7109, 0.2332, 0.7837], ["O", 0.9909, 0.5127, 0.9634], ["Y", 0.898, 0.9244, 0.6911], ["O", 0.0028, 0.5013, 0.6084], ["O", 0.7865, 0.7499, 0.7214], ["Zn", 0.7418, 0.3953, 0.7666], ["Zn", 0.833, 0.9583, 0.8562], ["O", 0.83, 0.6608, 0.6091], ["Y", 0.298, 0.4916, 0.934], ["O", 0.8746, 0.0865, 0.8215], ["O", 0.3914, 0.646, 0.8219], ["O", 0.8326, 0.5887, 0.778], ["O", 0.22, 0.3225, 0.8187], ["O", 0.5032, 0.8517, 0.6613], ["Zn", 0.6463, 0.7691, 0.7412], ["Zn", 0.1595, 0.6732, 0.6257], ["Zn", 0.5092, 0.8213, 0.9479], ["O", 0.1661, 0.3422, 0.6102], ["Zn", 0.9795, 0.5004, 0.8967], ["Zn", 0.418, 0.4868, 0.8325], ["O", 0.4076, 0.2457, 0.8663], ["Zn", 0.8485, 0.0133, 0.782], ["O", 0.6678, 0.831, 0.6101], ["O", 0.3683, 0.5155, 0.8699], ["O", 0.6441, 0.8597, 0.8607], ["O", 0.0255, 0.4487, 0.8133], ["O", 0.666, 0.3281, 0.6088], ["O", 0.6652, 0.2468, 0.8492], ["Zn", 0.5127, 0.3457, 0.6246], ["Y", 0.8162, 0.2536, 0.821], ["Zn", 0.9221, 0.76, 0.749], ["O", 0.5066, 0.6851, 0.9206], ["O", 0.8434, 0.5325, 0.6932], ["O", 0.6037, 0.3969, 0.6596], ["O", 0.1869, 0.8436, 0.6092], ["O", 0.6531, 0.3331, 0.9635], ["O", 0.3911, 0.0458, 0.6631], ["Y", 0.6343, 0.5523, 0.6956], ["O", 0.8082, 0.0307, 0.6637], ["Y", 0.6248, 0.0654, 0.6551], ["O", 0.0646, 0.7133, 0.7375], ["Zn", 0.9937, 0.333, 0.6266], ["Zn", 0.94, 0.7071, 0.6668], ["Y", 0.5972, 0.2618, 0.8926], ["Zn", 0.2684, 0.8527, 0.7391], ["Zn", 0.6473, 0.6587, 0.9448], ["O", 0.9686, 0.1193, 0.7153], ["Zn", 0.4139, 0.7013, 0.6865], ["O", 0.501, 0.9469, 0.8058], ["O", 0.1004, 0.6784, 0.6617], ["Zn", 0.124, 0.3724, 0.7915], ["O", 0.4164, 0.0408, 0.7508], ["O", 0.1732, 0.5847, 0.9132], ["Zn", 0.1599, 0.1657, 0.6272], ["O", 0.4809, 0.4959, 0.9625], ["O", 0.1643, 0.4222, 0.7105], ["O", 0.9225, 0.4159, 0.7388], ["Y", 0.221, 0.0829, 0.8892], ["O", 0.6184, 0.3837, 0.7373], ["O", 0.1627, 0.3337, 0.9635], ["O", 0.5163, 0.4149, 0.8116], ["O", 0.1162, 0.8679, 0.9076], ["Zn", 0.4143, 0.3938, 0.8891], ["O", 0.0582, 0.6109, 0.8659]]}, "definitions": "The barrier for holes is the channel's valence edge less the insulator's, and that for electrons is the insulator's conduction edge less the channel's. By our own rule, the glass's valence edge passes over one filled level for every 20 anions, which in oxides usually puts it 0.2 to 0.7 eV under the highest, and with nitrogen can put it further. Its conduction edge passes over up to as many empty levels that are spread over fewer than ten atoms.", "run_times": ["r²SCAN and HSE06 on the channel's crystal (4 atoms): 11 s on 16 vCPUs (Intel Xeon).", "melt, quench and vibrations of the glass with PET-MAD, 6 runs (126 atoms): 2,283 to 2,630 s each on 4 vCPUs (AMD EPYC).", "r²SCAN relaxation of the glass in the DFT code, 6 runs (126 atoms): 142 to 496 s each on 16 vCPUs (Intel Xeon).", "levels of the glass in the DFT code, once with HSE06 and twice with dielectric-dependent PBE0, 6 runs (126 atoms): 652 to 1,145 s each on 16 vCPUs (Intel Xeon).", "melt and quench of the insulator on the channel with PET-MAD, 10 runs (303 atoms): 1,214 to 1,772 s each on 16 vCPUs (AMD EPYC).", "r²SCAN relaxation of the stack in the DFT code, 10 runs (393 atoms): 318 to 1,704 s each on 16 vCPUs (Intel Xeon)."]}